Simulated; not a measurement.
{"formula": "Ba3RhIn2", "space_group": "C2/c", "property": "Bader charges", "method": {"name": "r²SCAN, with Bader's analysis of the density", "program": "our DFT code", "known_error": "In our tests on over 100 crystals, our DFT code's and VASP's mean charges of an element differed by 0.01 e in the median, and by about 0.3 e at most, in perchlorates, where our DFT code's match a calculation with all the electrons."}, "notes": ["Sites are numbered by element in the order of the structure's list, and are given only where an element's atoms differ by 0.05 e or more.", "A Bader charge is not an oxidation state: in a salt it's usually smaller, and in an alloy it also counts how the atoms share the space.", "Our own script averages the atoms' charges, and gives any maximum of the density on a bond between two like atoms of a non-metal or metalloid to those atoms.", "Electrons between the atoms, as in an electride, count as an atom's unless the density has a maximum there."], "values": {"mean_charges_e": {"Ba": 1.09, "Rh": -1.35, "In": -0.95}, "charges_of_unlike_sites_e": {"Ba1": 1.15, "Ba2": 1.05}, "mean_basin_volumes_Å3": {"Ba": 34.8, "Rh": 35.2, "In": 44.9}}, "structure": {"cell": {"a": 11.475, "b": 10.001, "c": 8.322, "beta": 105.99}, "sites": [["Ba", "4e", 0, 0.0702, 0.25], ["Ba", "8f", 0.1557, 0.4096, 0.9951], ["Rh", "4e", 0, 0.7665, 0.25], ["In", "8f", 0.1835, 0.2404, 0.6166]], "relaxed_in": "r²SCAN", "starting_structure": "a calculated one from the Alexandria database"}, "ground_state": {"method": "r²SCAN", "program": "our DFT code", "energy_above_hull_meV_per_atom": 37, "magnetic_order": "none"}, "run_times": {"this_property": ["Our DFT code, r²SCAN single point with Bader charges (12 atoms, 245 k-points): 39 s on 16 vCPUs (AMD EPYC)."]}}